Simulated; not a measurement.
{"formula": "VIr6Al5", "space_group": "Immm", "property": "Bader charges", "method": {"name": "r²SCAN, with Bader's analysis of the density", "program": "our DFT code", "known_error": "In our tests on over 100 crystals, our DFT code's and VASP's mean charges of an element differed by 0.01 e in the median, and by about 0.3 e at most, in perchlorates, where our DFT code's match a calculation with all the electrons."}, "notes": ["A Bader charge is not an oxidation state: in a salt it's usually smaller, and in an alloy it also counts how the atoms share the space.", "Our own script averages the atoms' charges, and gives any maximum of the density on a bond between two like atoms of a non-metal or metalloid to those atoms.", "Electrons between the atoms, as in an electride, count as an atom's unless the density has a maximum there.", "The values leave out spin–orbit coupling.", "The remaining notes are on the crystal's structure and ground state.", "r²SCAN can give a metal moments that are too large, or that the real one lacks, and can choose the wrong order."], "structure": {"cell": {"a": 4.245, "b": 6.015, "c": 12.748}, "sites": [["V", "2a", 0, 0, 0], ["Ir", "4h", 0, 0.2441, 0.5], ["Ir", "8l", 0, 0.2531, 0.1686], ["Al", "2d", 0.5, 0, 0.5], ["Al", "4i", 0, 0, 0.3323], ["Al", "4j", 0.5, 0, 0.163]], "relaxed_in": "r²SCAN", "starting_structure": "a calculated one from the Alexandria database"}, "values": {"mean_charges_e": {"V": 1.22, "Ir": -2.09, "Al": 2.27}, "mean_basin_volumes_Å3": {"V": 8.9, "Ir": 22.1, "Al": 4.2}}, "ground_state": {"method": "r²SCAN", "program": "our DFT code", "energy_above_hull_meV_per_atom": 35, "magnetic_order": "antiferromagnetic"}, "run_times": {"this_property": ["Our DFT code, r²SCAN single point with Bader charges (24 atoms, 256 k-points, spin-polarised): 74 s on 16 vCPUs (AMD EPYC)."]}}